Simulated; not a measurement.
{"formula": "Li2Ni3O6", "space_group": "P-1", "property": "electric field gradients and quadrupole couplings", "method": {"name": "r²SCAN+U (U = 2.4 eV on Ni)", "program": "our DFT code", "known_error": "In our tests on 74 crystals, none a known magnet or with a U, 83 quadrupole couplings lay typically 10% from the measured ones, but small ones can be far off, and in four salts with nearly degenerate d orbitals Fe's Mössbauer splittings were mostly 1.6 to 3 times too large."}, "notes": ["The gradients are for atoms at rest. Vzz is the tensor's principal value of largest size. A coupling is the size of eQVzz/h, for the isotope's tabulated quadrupole moment Q (Stone, IAEA, INDC(NDS)-0833, 2021). A site's number counts its element's sites in the structure's order.", "The gradients are those of the magnetic state, whose order, uneven filling of the orbitals or slight distortion can give a site a gradient or an asymmetry that the structure's symmetry forbids. Where it makes a site's atoms differ, the largest is given. An NQR line leaves out the hyperfine field of that order, which would split it.", "The remaining notes are on the crystal's structure and ground state.", "In our tests on oxides, the gap in r²SCAN with a U missed measured ones by 0.5 eV on average, and was about as often too wide as too narrow.", "r²SCAN+U can choose the wrong magnetic order, or give one to a crystal that really has none."], "caution": "Some of these results are doubtful; see the notes after them.", "structure": {"cell": {"a": 2.842, "b": 5.752, "c": 6.516, "alpha": 73.82, "beta": 78.35, "gamma": 87.56}, "sites": [["Li", "2i", 0.3376, 0.1972, 0.3032], ["Ni", "1a", 0, 0, 0], ["Ni", "2i", 0.3412, 0.6686, 0.3314], ["O", "2i", 0.1115, 0.082, 0.6963], ["O", "2i", 0.2064, 0.5776, 0.638], ["O", "2i", 0.4925, 0.2185, 0.9793]], "relaxed_in": "r²SCAN+U (U = 2.4 eV on Ni)", "starting_structure": "a calculated one from the Materials Project"}, "values": {"sites": {"Li": {"Vzz_1e21_V_per_m2": -0.106, "asymmetry": 0.58, "Vzz_axis": "towards a neighbouring O", "isotope": "7Li", "quadrupole_coupling_size_MHz": 0.103, "highest_NQR_line_MHz": 0.054}, "Ni1": {"Vzz_1e21_V_per_m2": -2.29, "asymmetry": 0.85, "isotope": "61Ni", "quadrupole_coupling_size_MHz": 8.97, "highest_NQR_line_MHz": 5.0}, "Ni2": {"Vzz_1e21_V_per_m2": -5.56, "asymmetry": 0.24, "isotope": "61Ni", "quadrupole_coupling_size_MHz": 21.8, "highest_NQR_line_MHz": 11.0}, "O1": {"Vzz_1e21_V_per_m2": -7.93, "asymmetry": 0.67, "isotope": "17O", "quadrupole_coupling_size_MHz": 4.91, "highest_NQR_line_MHz": 1.37}, "O2": {"Vzz_1e21_V_per_m2": -6.41, "asymmetry": 0.21, "isotope": "17O", "quadrupole_coupling_size_MHz": 3.96, "highest_NQR_line_MHz": 1.18}, "O3": {"Vzz_1e21_V_per_m2": -5.89, "asymmetry": 0.65, "isotope": "17O", "quadrupole_coupling_size_MHz": 3.65, "highest_NQR_line_MHz": 1.02}}}, "ground_state": {"method": "r²SCAN+U", "program": "our DFT code", "energy_above_hull_meV_per_atom": 34, "magnetic_order": "antiferromagnetic"}, "notes_on_the_results": {"notes": ["The gradient at Ni1 and Ni2 is less sure than the known error says. In our repeats of gradients over 0.3 × 10²¹ V/m² that passed our other checks, our DFT code's and VASP's sizes differed by over a quarter at 17 of 48 sites of Ni and 12 of 44 of Ir, against 4% of all others.", "Where the asymmetry is near 1, Vzz's sign and axis say little.", "The remaining notes are on the crystal's structure and ground state.", "The electrons with a U may settle in several states, and this is the lowest that a search found in this cell."]}, "run_times": {"this_property": ["Our DFT code, r²SCAN+U single point with electric field gradients (22 atoms, 245 k-points, spin-polarised): 73 s on 16 vCPUs (Intel Xeon)."]}}